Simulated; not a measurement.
{"material": "amorphous Ta₈₉Sc₁₁ oxide", "nominal_atomic_percent": {"O": 70.5, "Sc": 3.24, "Ta": 26.25}, "how_its_cells_were_made": "The learned potential PET-MAD-S 1.6 cooled 6 melts of about 102 atoms (starting temperature 4100 to 4400 K) at 91 to 97 K/ps, with its pressure corrected to DFT's, to 45% of their starting temperature, and then to 300 K in a few ps. VASP, in r²SCAN+rVV10 without spin, then relaxed each glass's atoms and volume at 0 K. Springs kept the hot anions from pairing. So fast a quench leaves more disorder than a real glass has, and the composition may really crystallise or unmix.", "cells": 6, "density": {"method": "The volume that VASP's r²SCAN+rVV10 gave after the learned potential's quench.", "known_error": "It was 4% from the measured density (root mean square) in 45 oxide glasses and dense films.", "g_per_cm3": 7.29}, "thermal_conductivity": {"method": "Calculated by the harmonic theory of Allen and Feldman, in r²SCAN+rVV10 without spin, by our plane-wave PAW DFT code. That relaxed each cell's atoms again at its volume, to 0.003 eV/Å, and found its force constants by perturbation theory, at 500 eV and Γ. They were interpolated to 4×4×4 wavevectors, with the long-ranged forces of the Born charges. A mode's diffusivity sums its couplings to the others by the heat flux, and we gave that sum's delta function a Gaussian's standard deviation of 1.1 meV, which is four spacings of the lower half of the modes. The modes have Bose–Einstein statistics, and the structure is frozen at every temperature. Anharmonicity, the long free paths of sound waves, any electrons' heat and a film's interfaces are left out.", "known_error": "It usually reads low, and it failed its check on films. For about 55 bulk oxide glasses at room temperature, it gave a median 0.8 of the measured value, and 0.65 to 1.1 for eight in ten. About a quarter of those were measured as diffusivities, which we multiplied by our own heat capacities. For 19 oxide and nitride films the median was 0.8 too, but that range was 0.5 to 1.6, and it predicted the changes between one laboratory's films no better than assuming none. In–Zn and In–Ga–Zn oxides read 0.45 to 0.75, and no oxide of Hf or Zr could be checked. Other temperatures are nearly unchecked, and the cold values can be much lower still, as Si₃N₄'s was at 100 K.", "numerical_tests": "In tests on three to fourteen oxide cells each, other k-points, a higher cutoff or HSE06 moved the value at 300 K by under 2%. Twice the atoms moved Al₂O₃'s by 2%, and SiO₂'s by −1 ± 8%. VASP's force constants, with our own sum, agreed within 3% in two cells.", "at_300_k_w_per_m_k": 0.671, "its_standard_error_over_the_cells": 0.01, "by_cell_at_300_k_w_per_m_k": {"1": 0.718, "2": 0.681, "3": 0.64, "4": 0.699, "5": 0.627, "6": 0.661}, "thermal_diffusivity_at_300_k_mm2_per_s": 0.302, "by_temperature_w_per_m_k": {"100 K": 0.345, "150 K": 0.467, "200 K": 0.556, "250 K": 0.622, "300 K": 0.671, "400 K": 0.735, "500 K": 0.773, "600 K": 0.796}}, "minimum_thermal_conductivity": {"method": "Cahill and Pohl's formula, for comparison, with the speeds of sound from Voigt's averages of VASP's r²SCAN+rVV10 elastic constants. For those a learned potential proposed how the ions follow a strain.", "known_error": "For about 75 oxides and nitrides, the value at 300 K was a median 1.0 times the measured one, and 0.7 to 1.6 for eight in ten. Such cells' Young's moduli average about a fifth under the measured ones, so the speeds are probably a tenth low.", "longitudinal_and_transverse_speeds_km_per_s": [4.06, 2.28], "at_300_k_w_per_m_k": 0.78, "at_high_temperature_w_per_m_k": 0.84}, "thermodynamics": {"method": "Our harmonic sums over the same r²SCAN+rVV10 modes of our DFT code, at constant volume.", "known_error": "They weren't checked against measurements. They leave out anharmonicity, expansion, the glass transition and the configurational entropy.", "heat_capacity_j_per_g_k": {"100 K": 0.13, "150 K": 0.192, "200 K": 0.24, "250 K": 0.277, "300 K": 0.305, "400 K": 0.342, "500 K": 0.364, "600 K": 0.377}, "vibrational_entropy_at_300_k_j_per_k_and_mole_of_atoms": 20.0, "zero_point_energy_mev_per_atom": 72.0}, "vibrations": {"method": "Our sums over the same harmonic r²SCAN+rVV10 modes and Allen–Feldman diffusivities of our DFT code, with the cells pooled. A participation ratio is 1 where all atoms share a mode's energy equally.", "known_error": "They weren't checked against measurements. In four cells of various glasses, VASP's wavenumbers agreed within about 5 cm⁻¹ (root mean square). So small a cell describes the lowest band poorly, and overstates a localised mode's participation ratio.", "columns": ["per cent of the modes", "their mean diffusivity in mm²/s", "per cent of the conductivity at 300 K", "their mean participation ratio at Γ", "per cent of the infrared intensity at Γ, by the Born charges of every cell"], "by_wavenumber_per_cm": {"0 to 100": [10.7, 0.5, 23.8, 0.24, 0.7], "100 to 200": [17.1, 0.317, 23.5, 0.34, 4.0], "200 to 300": [16.5, 0.283, 18.7, 0.38, 13.5], "300 to 400": [13.6, 0.272, 13.2, 0.35, 13.7], "400 to 500": [12.3, 0.206, 7.9, 0.27, 14.1], "500 to 600": [8.1, 0.198, 4.2, 0.19, 18.7], "600 to 700": [8.8, 0.239, 4.4, 0.21, 20.9], "700 to 800": [4.5, 0.223, 1.7, 0.18, 7.9], "800 to 900": [4.2, 0.308, 1.7, 0.2, 3.7], "900 to 1000": [3.8, 0.198, 0.8, 0.13, 2.6], "1000 to 1100": [0.3, 0.055, 0.0, 0.06, 0.1]}}, "dielectric_response": {"method": "Perturbation theory in r²SCAN+rVV10 by our DFT code, on a shifted 2×2×2 mesh, with the ions' part from the harmonic modes at Γ. One soft mode can dominate that part in a cell, so these are medians over every cell.", "known_error": "These weren't themselves checked against measurements. In 356 oxide cells both constants were a median 2% above those of a method in VASP, whose static constant erred by about 25% against measured oxides. That one was 1.6 to 1.8 times too high for five of nine films with much La or Zr, and only 0.4 to 0.6 of the four highest measured constants, those of Nb₂O₅, SrTa₂O₆, LaLuO₃ and a bismuth borate.", "electronic_dielectric_constant": 4.26, "static_dielectric_constant": 19.0, "mean_born_charges_e": {"O": -2.44, "Sc": 3.98, "Ta": 6.07}}, "run_times": ["r²SCAN+rVV10 relaxation, perturbation theory with a field and Allen–Feldman sums in our DFT code, 6 runs (101 to 102 atoms): 557 to 641 s each on 16 vCPUs (AMD EPYC)."]}